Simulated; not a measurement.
{"formula": "Hg3SeS2", "space_group": "Cmc2_1", "property": "dielectric response", "method": {"name": "r²SCAN perturbation theory for the field, and r²SCAN+rVV10 finite displacements for the vibrations, at 0 K", "program": "dft", "known_error": "In our tests against measurements, in r²SCAN, electronic permittivities were typically 5% off (81 crystals)."}, "notes": ["HSE06, or a U, can also open a gap in a crystal that is really a metal, and an insulator's response then doesn't apply to it.", "The remaining notes are on the crystal's structure and ground state.", "The ground state's two gaps alone don't show whether spin–orbit coupling has inverted the bands."], "caution": "The crystal's structure or ground state is in some doubt; see the notes after the results.", "values": {"static_permittivity": null, "electronic_permittivity": null, "ionic_permittivity": null, "refractive_index": null, "principal_refractive_indices": null, "birefringence": null, "reflectance_below_the_gap": null, "electronic_polarisability_Å3_per_formula_unit": null, "static_permittivity_tensor": null, "electronic_permittivity_tensor": null, "born_charges_e": null, "infrared_active_frequencies_cm-1": null, "permittivity_that_each_adds": null, "other_optical_frequencies_cm-1": null, "highest_polar_longitudinal_frequency_cm-1": null}, "structure": {"cell": {"a": 12.68, "b": 7.314, "c": 6.909}, "sites": [["Hg", "4a", 0, 0.1765, 0], ["Hg", "8b", 0.1714, 0.338, 0.4805], ["Se", "4a", 0, 0.1703, 0.613], ["S", "8b", 0.1686, 0.3351, 0.1106]], "relaxed_in": "r²SCAN+rVV10", "starting_structure": "a calculated one from the Alexandria database"}, "ground_state": {"method": "r²SCAN+rVV10", "program": "dft", "energy_above_hull_meV_per_atom": 40, "magnetic_order": "none"}, "notes_on_the_results": {"notes": ["No permittivity is given. In r²SCAN+rVV10 the crystal has no gap, so it screens a steady field completely.", "The crystal has no gap in r²SCAN+rVV10, and a separate run found one of 0.26 eV in HSE06. Band gap in HSE06, with spin–orbit coupling: 0.23 eV, against 0.26 eV without it.", "The remaining notes are on the crystal's structure and ground state.", "The ground state's bands, in r²SCAN+rVV10, touch or overlap only slightly, and that functional can close a real gap."]}}